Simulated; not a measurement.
{"formula": "Cu2V3Sb(PO4)6", "space_group": "P1", "property": "Bader charges", "method": {"name": "r²SCAN+U (U = 1 eV on V), with Bader's analysis of the density", "program": "our DFT code", "known_error": "In our tests on over 100 crystals, our DFT code's and VASP's mean charges of an element differed by 0.01 e in the median, and by about 0.3 e at most, in perchlorates, where our DFT code's match a calculation with all the electrons."}, "notes": ["Sites are numbered by element in the order of the structure's list, and are given only where an element's atoms differ by 0.05 e or more.", "A Bader charge is not an oxidation state: in a salt it's usually smaller, and in an alloy it also counts how the atoms share the space.", "Our own script averages the atoms' charges, and gives any maximum of the density on a bond between two like atoms of a non-metal or metalloid to those atoms.", "Electrons between the atoms, as in an electride, count as an atom's unless the density has a maximum there.", "The values leave out spin–orbit coupling.", "The remaining notes are on the crystal's structure and ground state.", "r²SCAN binds monovalent Cu in oxides too weakly against divalent Cu and the metal, by about 0.1 eV for each Cu atom in our test against measurement. So it makes Cu₂O unstable against CuO and Cu, though the real one is stable.", "r²SCAN+U can choose the wrong magnetic order, or give one to a crystal that really has none.", "With a U, an order of the d orbitals can distort a crystal far more than it really does."], "caution": "The crystal's structure or ground state is in some doubt; see the notes after the results.", "values": {"mean_charges_e": {"Cu": 1.15, "V": 2.14, "Sb": 3.32, "P": 3.9, "O": -1.48}, "charges_of_unlike_sites_e": {"Cu1": 1.13, "Cu2": 1.18, "V1": 2.12, "V2": 2.19, "V3": 2.11, "O1": -1.44, "O2": -1.48, "O3": -1.45, "O4": -1.49, "O5": -1.49, "O6": -1.5, "O7": -1.47, "O8": -1.47, "O9": -1.46, "O10": -1.51, "O11": -1.47, "O12": -1.47, "O13": -1.48, "O14": -1.52, "O15": -1.48, "O16": -1.48, "O17": -1.44, "O18": -1.48, "O19": -1.5, "O20": -1.5, "O21": -1.49, "O22": -1.46, "O23": -1.49, "O24": -1.47}, "mean_basin_volumes_Å3": {"Cu": 12.4, "V": 7.6, "Sb": 8.3, "P": 2.8, "O": 15.3}}, "structure": {"cell": {"a": 8.495, "b": 8.517, "c": 8.589, "alpha": 90.34, "beta": 119.53, "gamma": 119.2}, "sites": [["Cu", "1a", 0, 0, 0], ["Cu", "1a", 0.1456, 0.3887, 0.6903], ["V", "1a", 0.2846, 0.4322, 0.1446], ["V", "1a", 0.6942, 0.0727, 0.3612], ["V", "1a", 0.7071, 0.573, 0.8684], ["Sb", "1a", 0.2698, 0.9146, 0.6322], ["P", "1a", 0.203, 0.764, 0.2432], ["P", "1a", 0.2046, 0.2507, 0.4649], ["P", "1a", 0.4921, 0.2508, 0.0421], ["P", "1a", 0.4937, 0.7514, 0.9611], ["P", "1a", 0.777, 0.7517, 0.5371], ["P", "1a", 0.7853, 0.2382, 0.7685], ["O", "1a", 0.0031, 0.2406, 0.4315], ["O", "1a", 0.0284, 0.7787, 0.0741], ["O", "1a", 0.1562, 0.738, 0.3994], ["O", "1a", 0.1831, 0.0623, 0.4819], ["O", "1a", 0.1987, 0.593, 0.1857], ["O", "1a", 0.2254, 0.2784, 0.3031], ["O", "1a", 0.298, 0.2285, 0.041], ["O", "1a", 0.329, 0.7444, 0.7617], ["O", "1a", 0.3395, 0.5471, 0.9532], ["O", "1a", 0.3827, 0.0845, 0.8689], ["O", "1a", 0.3841, 0.4122, 0.6567], ["O", "1a", 0.4214, 0.9527, 0.3273], ["O", "1a", 0.5664, 0.045, 0.6898], ["O", "1a", 0.5733, 0.9001, 0.1224], ["O", "1a", 0.5846, 0.5886, 0.3536], ["O", "1a", 0.6275, 0.4417, 0.028], ["O", "1a", 0.6403, 0.235, 0.2254], ["O", "1a", 0.6841, 0.7743, 0.961], ["O", "1a", 0.764, 0.7265, 0.7073], ["O", "1a", 0.774, 0.4018, 0.8136], ["O", "1a", 0.8025, 0.9386, 0.5146], ["O", "1a", 0.8419, 0.2616, 0.6201], ["O", "1a", 0.9591, 0.2258, 0.9411], ["O", "1a", 0.9827, 0.7581, 0.5853]], "relaxed_in": "r²SCAN+U (U = 1 eV on V)", "starting_structure": "a calculated one from the Materials Project"}, "ground_state": {"method": "r²SCAN+U", "program": "our DFT code", "energy_above_hull_meV_per_atom": 27, "magnetic_order": "ferrimagnetic", "kind_of_order_is_decided_in_this_method": false}, "notes_on_the_results": {"notes": ["The remaining notes are on the crystal's structure and ground state.", "The crystal's relaxation moved far from the starting structure.", "The crystal's relaxation began in space group R3 with 36 atoms in the primitive cell, and didn't keep that symmetry.", "The magnetic order is undecided, since the lowest states are too close to rank with confidence.", "The ground state's Fermi level lies about 0.3 eV below a gap of about 0.8 eV, with 2 holes between them for every 36 atoms.", "The crystal comes out as a metal with its U, which suits insulators: a U favours moments, and an order of charges or orbitals that would open a gap can be missed."]}, "run_times": {"this_property": ["Our DFT code, r²SCAN+U single point with Bader charges (36 atoms, 6×6×6 k-mesh, spin-polarised): 19 min on 16 vCPUs (AMD EPYC)."]}}